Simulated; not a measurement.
{"formula": "Rb2YPuS4", "space_group": "P2/m", "property": "effective masses", "method": {"name": "r²SCAN+rVV10 without spin–orbit coupling or phonons, as the bare bands' conductivity masses, averaged over each edge's carriers at 300 K", "program": "The DFT code and BoltzTraP2 26.3.1", "known_error": "We have no test on magnets or on bands as narrow as its electrons', whose masses depend strongly on the functional, and whose real carriers often hop as small polarons."}, "notes": ["A carrier's mass is the harmonic mean over directions.", "The distance to the next band is the least at one k-point, among the states within 0.1 eV of the edge.", "A density-of-states mass is that of one band with both spins which would hold as many carriers.", "The moments are held in their order, which a real crystal may have lost at 300 K. Another order, even of nearly the same energy, can halve or double a heavy mass.", "Values are capped at 50 mₑ. A heavier mass is only rough, and the interpolation's noise can make it far too light.", "In reality an actinide's 5f bands are much changed by spin–orbit coupling and by correlation, which are left out, so the figures for any edge that is made of them are only a rough guide.", "Coordinates of k are in the reciprocal axes of the conventional cell.", "The remaining notes are on the crystal's structure and ground state.", "A partly filled 5f shell has several states in r²SCAN, and a calculation can end in one that is up to 0.1 eV per atom above the lowest, with another gap and another ranking of the magnetic orders.", "r²SCAN puts the filled 5f levels of plutonium too high and the empty ones too low, so the real gap may be much wider than r²SCAN's.", "r²SCAN+rVV10 can choose the wrong magnetic order, or give one to a crystal that really has none."], "caution": "Some of these results are doubtful; see the notes after them.", "values": {"electron_mass_mₑ": 10, "electron_masses_by_direction_mₑ": {"along b": 3.7, "at 3° from [101]": 46, "at 4° from [10−1]": "over 50"}, "electron_density_of_states_mass_mₑ": 7.6, "effective_density_of_conduction_states_at_300_K_per_cm3": 5.2e+20, "conduction_bottom_at": "zone-boundary point k = (0.5, 0.5, 0)", "distance_to_the_next_conduction_band_of_its_spin_eV": 0.17, "distance_to_the_conduction_bottom_of_the_other_spin_eV": 0.64, "hole_mass_mₑ": 1.3, "hole_masses_by_direction_mₑ": {"along b": 0.56, "at 6° from a": 2.5, "at 6° from the normal to the ab plane": 14}, "hole_density_of_states_mass_mₑ": 1.2, "effective_density_of_valence_states_at_300_K_per_cm3": 3.2e+19, "valence_top_at": "Γ", "distance_to_the_next_valence_band_of_its_spin_eV": 0.14, "distance_to_the_valence_top_of_the_other_spin_eV": 1.66}, "structure": {"cell": {"a": 7.09, "b": 4.117, "c": 7.95, "beta": 107.33}, "sites": [["Rb", "1a", 0, 0, 0], ["Rb", "1e", 0.5, 0.5, 0], ["Y", "1f", 0, 0.5, 0.5], ["Pu", "1g", 0.5, 0, 0.5], ["S", "2m", 0.227, 0, 0.6943], ["S", "2n", 0.2638, 0.5, 0.3049]], "relaxed_in": "r²SCAN+rVV10", "starting_structure": "a calculated one from the Alexandria database"}, "ground_state": {"method": "r²SCAN+rVV10", "program": "dft", "energy_above_hull_meV_per_atom": 2, "magnetic_order": "ferromagnetic", "kind_of_order_is_decided_in_this_method": false}, "notes_on_the_results": {"notes": ["Electrons, whose edge lies at the zone-boundary point k = (0.5, 0.5, 0): 3.74 mₑ along b, 46.0 at 3° from [101] and 97 at 4° from [10−1], with a harmonic mean of 10.0. Their density-of-states mass, that of one band with both spins which would hold as many carriers as all their valleys do, is 7.57 mₑ. At the edge's own wavevector, the next band of its spin lies 0.27 eV higher. Among the states within 0.1 eV of the edge, that vertical distance falls to about 0.17 eV. The other spin's edge lies about 0.64 eV higher.", "HSE06 puts the conduction bottom at zone-boundary point k = (0.5, 0.5, −0.5), so the electrons' masses may differ from these.", "The gap of these bands, 0.69 eV, is well under HSE06's, 2.06, so their edges may be other states than the real ones, or have other shapes.", "The remaining notes are on the crystal's structure and ground state.", "The ground state's moments on plutonium are the spins alone, without the orbital moments that spin–orbit coupling brings. The real moments on plutonium, and their order, may be quite different, or they may vanish.", "The magnetic order is undecided, since the lowest states are too close to rank with confidence.", "The gap depends on the order: in r²SCAN+rVV10 and on the same k-points, another state, with opposed spins and no net moment, has a gap that is 0.30 eV wider."]}, "run_times": {"this_property": ["r²SCAN+rVV10 single point with band energies, 6 runs (8 atoms, 192 k-points, spin-polarised): from 26 s (bands at 320 k-points) to 52 s (bands at 294 k-points) on 16 vCPUs, summing to 4.0 min.", "BoltzTraP2, band interpolation and Boltzmann transport (8 atoms, 7 bands, 629 irreducible k-points): 24 s on 4 vCPUs (AMD EPYC).", "Together these used 66 vCPU-minutes."]}}